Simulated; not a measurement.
{"property": "XPS core-level shifts at a defect", "host": "rutile SnO₂", "formula": "SnO2", "space_group": "P4_2/mnm", "defect": "As on a site of Sn", "symbol": "As_Sn(+1)", "charge": 1, "series": ["Core-level shifts of the host's atoms around a guest on a site of Sn in rutile SnO₂"], "method": "Every value is calculated by DFT, and not measured, in the plane-wave PAW program VASP 6.6.1. The cell has 120 sites, on a lattice from r²SCAN in our DFT code, with one mean-value k-point, a cutoff of 410 eV and the PAW files As_GW, O and Sn_d. The start is the lowest state of this charge in an earlier search of many sites, shapes and spins, in r²SCAN and HSE06. Its relaxation is in the meta-GGA r²SCAN, as a closed shell. That state's bonds, charges and core levels are used to choose at most three atoms, within 5.5 Å of the defect. On that structure, r²SCAN, the screened hybrid HSE06 and the GGA PBEsol give each one's binding energy as the difference of two total energies (ΔSCF), without and with a whole core hole. Its electron leaves the cell, the valence electrons relax, and the atoms and the other core electrons are held. The hole has no spin, and there is no spin–orbit coupling. Such an energy holds a constant of the PAW file, so only its shift is given, from a reference in the same supercell. Our own code aligns each cell with the perfect one by its far atoms' core levels, and takes out the potential of a charged defect's images, as Kumagai and Oba's point charges (Phys. Rev. B 89, 195205) in the crystal's calculated static permittivity. Bader charges are from critic2, with the smooth valence density summed in the whole density's basins, so they can differ from all-electron ones. The warm-ups start from neutral atoms' density, which in a charged cell draws a harmless warning from VASP's mixer (BRMIX).", "definitions": "A positive shift is to a higher binding energy. It's that between two peaks of one sample, with one Fermi level, in the limit of few defects. A defect that moves the Fermi level also moves all the peaks together, which isn't counted. A charged defect's own potential is counted, with no screening by free carriers or by a nearby defect of the other sign. The initial-state part is from the Kohn–Sham core level in the ground state, and the screening part is the rest, which is negative where the electrons screen the hole better than at the reference. The final state is the one that an SCF with a closed shell reached, and there are no satellites, widths or intensities. Few atoms lie beside a dilute defect, so a shift doesn't show that its peak could be seen. A small v is a vacancy.", "lab_check": "This method missed its lab check, whose mark was a mean miss of 25%. On 36 shifts of a host's atom with one or two known bonds changed, r²SCAN's mean miss was 0.63 eV, or 56% of the measured shifts' mean size (59% in HSE06 and 52% in PBEsol). Of the 34 that were measured at 0.3 eV or more, it gave 33 the right sign and 1 almost no shift, but it gave the smaller shift of Si–H in silicon the wrong sign. All are lines of O, C, Si, Ge or As, so no metal's line was checked, and none was measured at a lone defect in a bulk crystal. They are of the same bond at a surface, at an interface or in a film, where its strain, screening and charge differ. Our shift was too large in 13 of the 14 where our defect was charged (mostly O–H), and too small in 15 of the 22 where it was neutral. On 6 shifts between two forms of a guest, mostly in heavily doped or implanted samples, r²SCAN's mean miss was 2.55 eV (89%), with every sign right. Most of that miss is from two shifts in SiO₂ between forms of opposite charge, which it made about 2.5 times too large.", "known_error": "In our tests in r²SCAN, a cell about twice as large moved 35 shifts at 16 charged defects by a mean 0.02 eV (1.5% of their mean size) and at most 0.08, and 12 shifts at 6 neutral ones by a mean 0.04 eV (6%) and at most 0.15, at a deep defect in silicon. A cutoff of 600 eV with harder PAW files for the light elements moved 20 shifts by a mean 0.01 eV (0.7%). Like atoms' core levels in the perfect cells differ by up to 0.04 eV, and mostly by under 0.01, so a shift of under 0.1 eV means little. Searching 47 defects again, with three times the random moves, found a state that was over 0.1 eV lower at 5 of their 154 stable charges (3%), all in oxides.", "notes": ["As's own line isn't given, as this defect is the reference for As's other forms in this crystal."], "lines": [{"line": "O 1s", "atom": "O3", "which": "the O whose bonds the defect changes most, or one of several such, which is on or near a site of its own, 1.9 Å from the nearest part of the defect", "neighbours_in_r²SCAN": "1 As at 1.88 Å and 2 Sn at 2.13 to 2.15 Å", "Bader_charge_in_r²SCAN_e": -1.22, "against": "the line of O in the perfect crystal", "shift_eV": {"r²SCAN": 0.72, "HSE06": 0.73, "PBEsol": 0.67}, "agreement_between_methods": "The three methods agree on the sign. They span 0.06 eV, or 8% of their mean size.", "parts_in_r²SCAN_eV": {"initial_state": 0.86, "screening": -0.14}, "alignment_and_images_included_in_r²SCAN_eV": 0.2, "reference_sites_in_r²SCAN": [{"neighbours": "3 Sn at 2.06 to 2.07 Å", "Bader_charge_e": -1.29}]}, {"line": "Sn 3d", "atom": "Sn8", "which": "of the Sn at and around the defect, the one with the largest initial-state shift, which is on or near a site of its own, 3.2 Å from the nearest part of the defect", "neighbours_in_r²SCAN": "6 O at 2.03 to 2.13 Å", "Bader_charge_in_r²SCAN_e": 2.57, "against": "the line of Sn in the perfect crystal", "shift_eV": {"r²SCAN": 0.54, "HSE06": 0.55, "PBEsol": 0.51}, "agreement_between_methods": "The three methods agree on the sign. They span 0.04 eV, or 8% of their mean size.", "parts_in_r²SCAN_eV": {"initial_state": 0.58, "screening": -0.04}, "alignment_and_images_included_in_r²SCAN_eV": 0.18, "reference_sites_in_r²SCAN": [{"neighbours": "6 O at 2.06 to 2.07 Å", "Bader_charge_e": 2.58}]}], "structure_in_r²SCAN": {"shape": "One As lies on a 6-fold site of Sn, with 6 O at 1.88 to 1.89 Å.", "largest_force_eV_per_Å": 0.02, "triplet_above_the_closed_shell_at_this_structure_and_k_point_eV": 2.43, "nearest_and_most_shifted_atoms": {"columns": "atom, x, y and z (Å from the defect's middle), Bader charge (e), and initial-state shift (eV; O 1s and Sn 3d) from its own site in the perfect crystal, or for one of the defect's own atoms from its reference", "rows": ["As1 0.000 0.000 0.000 +2.69 –", "O2 0.870 -0.868 -1.418 -1.22 +0.86", "O3 -0.870 0.869 1.418 -1.22 +0.86", "O4 0.869 -0.869 1.419 -1.22 +0.86", "O5 -0.869 0.869 -1.419 -1.22 +0.86", "O6 1.336 1.338 0.000 -1.22 +0.74", "O7 -1.336 -1.338 0.000 -1.22 +0.74", "Sn8 0.000 0.000 3.158 +2.57 +0.58", "Sn9 0.000 0.000 -3.158 +2.57 +0.58", "O10 3.329 -1.474 0.000 -1.28 +0.28", "O11 -3.328 1.475 0.000 -1.28 +0.28", "O12 1.471 -3.331 0.000 -1.28 +0.30", "O13 -1.471 3.332 0.000 -1.28 +0.30", "Sn14 2.350 2.346 -1.598 +2.57 +0.38", "Sn15 -2.350 -2.345 1.598 +2.57 +0.38", "Sn16 2.350 2.346 1.599 +2.57 +0.38"]}, "primitive_cell_Å": ["0.0000 0.0000 3.2007", "4.7596 0.0000 0.0000", "0.0000 4.7596 0.0000"], "supercell_matrix": [[-2, 2, -1], [2, -1, -2], [-2, -2, 1]], "nearest_image_Å": 12.4}, "run_times": ["r²SCAN relaxation in VASP, with core levels and a triplet's single point (120 atoms): 578 s on 16 vCPUs (AMD EPYC).", "r²SCAN relaxation of the perfect cell in VASP, with core levels (120 atoms): 275 s on 16 vCPUs (AMD EPYC).", "r²SCAN single point in VASP, and its Bader charges in critic2, 2 runs (120 atoms): 169 to 191 s each on 16 vCPUs (AMD EPYC).", "r²SCAN single points without a core hole and with each, in VASP, from a semilocal warm-up, 3 runs (120 atoms): 376 to 686 s each on 16 vCPUs (AMD EPYC).", "HSE06 single point without a core hole, in VASP, from a semilocal warm-up, 2 runs (120 atoms): 639 to 693 s each on 16 vCPUs (AMD EPYC).", "HSE06 single point with a core hole, in VASP, from a semilocal warm-up, 4 runs (120 atoms): 662 to 1,626 s each on 16 vCPUs (AMD EPYC).", "PBEsol single points without a core hole and with each, in VASP, from a semilocal warm-up, 3 runs (120 atoms): 220 to 294 s each on 16 vCPUs (AMD EPYC).", "PBEsol single point without a core hole, in VASP, from a semilocal warm-up (120 atoms): 95 s on 16 vCPUs (Intel Xeon)."]}